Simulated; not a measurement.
{"material": "amorphous Nb₅₀Zr₅₀ oxide", "family": "optical oxide films and glasses", "design": {"base": "Zr", "second": "Nb", "second_percent": 50, "third": null, "third_percent": 0, "fourth": null, "fourth_percent": 0}, "nominal_atomic_percent": {"Nb": 15.38, "O": 69.23, "Zr": 15.38}, "method": "The learned potential PET-MAD-S 1.6 cooled 6 melts of about 104 atoms (starting temperature 3700 to 4300 K) at 81 to 94 K/ps, with its pressure corrected to DFT's, to 45% of their starting temperature, and then to 300 K in a few ps. r²SCAN+rVV10 then relaxed each glass's atoms and volume at 0 K. Springs kept the hot anions from pairing. So fast a quench leaves more disorder than a real glass has, and the composition may really crystallise or unmix. VASP then calculated the cells in r²SCAN+rVV10 at one k-point, without spin. A cell counts as relaxed if no force is over 0.15 eV/Å. A learned potential proposes how the ions follow a strain or a field, and directions in which it slides are pinned. That can leave one cell's modulus a fifth too high. The moduli are Voigt's averages, an upper bound. Neighbours are counted within 1.32 times the cation's usual distance to its three nearest anions, and their means are over the cations. The mean bond length averages each kind of bond's median. The formation energy is from the elements' crystals and molecules, whose runs had their own cutoff and k-meshes, with no correction. The electrons' responses are plain r²SCAN's. The spectrum is of independent electrons on a finer mesh, with the empty bands raised by HSE06's shift. Tauc's line is fitted where α is 30,000 to 200,000 per cm, and no gap is given where it ends well below the cells' lowest transitions. The index is at 633 nm, from ε∞ in a finite field, with that spectrum's dispersion.", "check_against_measurements": {"summary": "Against measurements on dense films and bulk glasses of oxides and oxynitrides, this method's mean error, and its root-mean-square error in a change, were: density 1% low and 5% (45 cases); Young's modulus 18% low and 21% (29 cases); index 1% high and 3% (34 cases); dielectric constant κ 3% low and 37% (76 cases); Tauc gap 13% low and 23% (31 cases, and 1 with no value). Over amorphous materials of all sorts, they were 1% high and 2% for 50 bond lengths, and 1% high and 13% for 53 coordination numbers. No formation energy or thermal conductivity was compared.", "properties": {"density": {"bar": "met", "least_change_taken_as_resolved": "12%"}, "Young's modulus": {"bar": "missed, with an error in a change of 21% (23% among films), against a bar of 11% and 64% for predicting no change", "least_change_taken_as_resolved": "26%"}, "refractive index": {"bar": "missed, with an error in a change of 4.1% among films, against a bar of 3.5% and 19% for predicting no change", "least_change_taken_as_resolved": "7%"}, "dielectric constant κ": {"bar": "missed, with an error in a change of 37% (45% among films), against a bar of 15% and 90% for predicting no change", "least_change_taken_as_resolved": "57%"}, "Tauc gap": {"bar": "missed, with an error in a change of 23%, against a bar of 9% and 39% for predicting no change", "least_change_taken_as_resolved": "26%"}, "mean bond length": {"bar": "missed, with an error in a change of 2.7% among films, against a bar of 2% and 22% for predicting no change", "least_change_taken_as_resolved": "4%"}, "mean coordination number": {"bar": "missed, with an error in a change of 13% (15% among films), against a bar of 10% and 69% for predicting no change", "least_change_taken_as_resolved": "17%"}}}, "known_limit": "In the comparison with measurements, five of nine films with much La or Zr had a calculated κ of 1.6 to 1.8 times the measured one, though two of LaLuO₃ had a third too little. So a rise in κ that comes from adding either may not be real.", "density_g_per_cm3": {"mean": 4.972, "standard_error": 0.038, "cells": 6}, "youngs_modulus_gpa": {"mean": 102.306, "standard_error": 3.665, "cells": 6}, "refractive_index": {"mean": 2.2, "standard_error": 0.015, "cells": 4}, "static_dielectric_constant": {"mean": 22.413, "standard_error": 0.789, "cells": 4}, "tauc_gap_ev": {"mean": 4.345, "standard_error": 0.054, "cells": 4}, "mean_coordination": {"mean": 6.203, "standard_error": 0.05, "cells": 6}, "mean_bond_length_angstrom": {"mean": 2.066, "standard_error": 0.001, "cells": 6}, "formation_energy_ev_per_atom": {"mean": -3.224, "standard_error": 0.004, "cells": 6}, "reuss_lower_bound_on_youngs_modulus_gpa": 92.996, "neighbours": {"Nb": {"O": {"number": 5.771, "median_distance_angstrom": 1.976}}, "O": {"Nb": {"number": 1.282, "median_distance_angstrom": 1.976}, "Zr": {"number": 1.475, "median_distance_angstrom": 2.145}}, "Zr": {"O": {"number": 6.635, "median_distance_angstrom": 2.145}}}, "spectrum": {"note": "Near and below the gap it includes the defect states that so fast a quench leaves.", "photon_energy_ev": [3.3, 3.8, 4.3, 4.8, 5.3, 5.8, 6.3, 6.8, 7.3], "epsilon_2": [0.0, 0.0, 0.031, 0.529, 1.987, 3.841, 5.262, 5.734, 5.775]}, "notes_on_the_results": {"remarks": ["HSE06's highest filled and lowest empty levels at Γ, which may be a defect's, lie 4.16, 4.36, 4.14, 4.45 eV apart in the cells. It puts the six levels on each side of the gap 1.08 eV further apart, on average, than r²SCAN does.", "Tauc's line is fitted to the cells' mean r²SCAN spectrum of independent electrons, raised by that much, where α is 30,000 to 200,000 cm⁻¹. α first reaches 10,000 cm⁻¹ at 4.55 eV and 100,000 cm⁻¹ at 5.05 eV.", "The cells' own indices are 2.173, 2.177, 2.211, 2.237, and those cells' mean density is 4.964 g/cm³."]}, "run_times": ["melt and quench on the learned potential PET-MAD-S 1.6 (with VASP's single points, to correct its pressure), 6 runs (104 atoms): 6,371 to 9,481 s each on 4 vCPUs (AMD EPYC).", "r²SCAN+rVV10 relaxation in VASP, 6 runs (104 atoms): 423 to 1,470 s each on 16 vCPUs (AMD EPYC, Intel Xeon).", "r²SCAN response to a field in VASP, 4 runs (104 atoms): 3,438 to 4,206 s each on 16 vCPUs (AMD EPYC).", "r²SCAN+rVV10 force constants in VASP, 4 runs (104 atoms): 559 to 799 s each on 16 vCPUs (AMD EPYC, Intel Xeon).", "r²SCAN+rVV10 elastic constants in VASP, 6 runs (104 atoms): 889 to 1,486 s each on 16 vCPUs (AMD EPYC, Intel Xeon).", "HSE06 levels in VASP, 4 runs (104 atoms): 270 to 340 s each on 16 vCPUs (AMD EPYC, Intel Xeon).", "r²SCAN optical spectrum in VASP, 4 runs (104 atoms): 710 to 1,347 s each on 16 vCPUs (AMD EPYC)."]}